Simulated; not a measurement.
{"formula": "SrCaCu3", "space_group": "Cmcm", "property": "electric field gradients and quadrupole couplings", "method": {"name": "r²SCAN", "program": "dft", "known_error": "In our tests on 74 crystals, 83 quadrupole couplings of various elements lay typically 10% from the measured ones, and within 25% four times in five, though small ones can be far off."}, "notes": ["The gradients are for atoms at rest. Vzz is the tensor's principal value of largest size. A coupling is the size of eQVzz/h, for the isotope's tabulated quadrupole moment Q (Stone, IAEA, INDC(NDS)-0833, 2021). A site's number counts its element's sites in the structure's order."], "caution": "Some of these results are doubtful; see the notes after them.", "values": {"sites": {"Sr": {"Vzz_1e21_V_per_m2": -3.12, "asymmetry": 0.03, "isotope": "87Sr", "quadrupole_coupling_size_MHz": 23.0, "highest_NQR_line_MHz": 3.84}, "Ca": {"Vzz_1e21_V_per_m2": -0.94, "asymmetry": 0.06, "isotope": "43Ca", "quadrupole_coupling_size_MHz": 0.925, "highest_NQR_line_MHz": 0.198}, "Cu1": {"Vzz_1e21_V_per_m2": 4.2, "asymmetry": 0.06, "Vzz_axis": "along a", "isotope": "63Cu", "quadrupole_coupling_size_MHz": 22.3, "highest_NQR_line_MHz": 11.2}, "Cu2": {"Vzz_1e21_V_per_m2": 4.82, "asymmetry": 0.07, "Vzz_axis": "along a", "isotope": "63Cu", "quadrupole_coupling_size_MHz": 25.6, "highest_NQR_line_MHz": 12.8}, "Cu3": {"Vzz_1e21_V_per_m2": -2.56, "asymmetry": 0.94, "Vzz_axis": "along c", "isotope": "63Cu", "quadrupole_coupling_size_MHz": 13.6, "highest_NQR_line_MHz": 7.75}}}, "structure": {"cell": {"a": 4.237, "b": 25.415, "c": 4.209}, "sites": [["Sr", "4c", 0, 0.0718, 0.25], ["Ca", "4c", 0, 0.796, 0.25], ["Cu", "4c", 0, 0.3784, 0.25], ["Cu", "4c", 0, 0.4752, 0.25], ["Cu", "4c", 0, 0.6702, 0.25]], "relaxed_in": "r²SCAN", "starting_structure": "a calculated one from the Alexandria database"}, "ground_state": {"method": "r²SCAN", "program": "dft", "energy_above_hull_meV_per_atom": 40, "magnetic_order": "none"}, "notes_on_the_results": {"notes": ["By Löwdin's projections, Cu1's d orbitals hold 9.79 electrons, and dxy + dx²−y² − (dxz + dyz)/2 − dz² is −0.01, with z along the axis of Vzz; Cu2's d orbitals hold 9.80 electrons, and dxy + dx²−y² − (dxz + dyz)/2 − dz² is 0.00, with z along the axis of Vzz; Cu3's d orbitals hold 9.79 electrons, and dxy + dx²−y² − (dxz + dyz)/2 − dz² is +0.01, with z along the axis of Vzz. These counts move charge from anions to cations, so they compare only between sites with like neighbours, and to about 0.03 electron. A positive imbalance makes Vzz more positive, but uneven p orbitals, which aren't counted, often outweigh it.", "At Sr and Ca, a coarser mesh of k-points may change the gradient by up to a quarter, or by 0.04 × 10²¹ V/m² where it is small.", "Where the asymmetry is near 1, Vzz's sign and axis say little."]}, "run_times": {"this_property": ["r²SCAN single point with electric field gradients, 2 runs (10 atoms): 22 s (810 k-points) and 37 s (1,760 k-points) on 16 vCPUs (AMD EPYC).", "r²SCAN single point (10 atoms, 480 k-points): 18 s on 16 vCPUs (AMD EPYC).", "Together these used 21 vCPU-minutes."]}}